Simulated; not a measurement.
{"material": "amorphous SiO₂/largely crystalline HfO₂ with an oxide layer of 75% Nb and 25% Te", "family": "dipole layers between amorphous silica and largely crystalline hafnia", "design": {"dopant": "Te", "codopant": "Nb", "share": 75}, "added_cations_1e14_per_cm2": {"Nb": 5.44, "Te": 1.81}, "method": "Learned potentials made this structure. NEP89 quenched the two films, and PET-MAD relaxed them, and then, with every mass set to 25 u, melted the middle of the stack at 5000 K, held it at 3200 K for 4.5 ps, cooled it to 1400 K in 9 ps and then to 100 K, and relaxed it. r²SCAN at 500 eV (PAW, Γ point, dipole correction) then relaxed it for up to 12 steps, towards 0.12 eV/Å. Atoms tagged 0 stayed where the potentials put them, and those tagged 2 moved as one body. The undoped stacks' and crystalline oxides' values were calculated beforehand in the DFT code, with the same PAW files. A threshold shift is the vacuum step of a blank, which is the same stack with a layer of HfO₂, less this stack's.", "check_against_measurements": "This method missed its check: for six elements, differences between mean shifts were 0.32 V off, where 0.25 was allowed and predicting no change gives 0.44. That supports a large change's direction, and not its size. The other quantities are unchecked. No measured shift was compared for Nb. No measured shift was compared for Te.", "limits": "There is no silicon channel, gate metal or fixed charge, and the layer was put at the interface by hand. The potentials have no explicit long-range electrostatics. PET-MAD's energies favour large dipoles more than r²SCAN's do, so it probably exaggerates differences between layers. The slab's free faces can set its gap. The melt's height is fixed by an assumed volume for each oxide, which the added thickness mostly repeats.", "note": "This is one small glass. Its step scatters from glass to glass by 0.6 to 1.2 V, depending on the layer, so only the mean of many is a prediction. A state's shares are as the DFT code divides it among the atoms, and another division would give other shares.", "zero_of_the_shifts": "The blank only adds HfO₂ to HfO₂, which should shift nothing, yet its vacuum step lies 0.26 ± 0.05 V from that of the stack with no layer, for an unknown cause. So the zero of these shifts is unsure by about that much, and those from the blank were mostly more negative than the measured ones.", "threshold_shift_of_all_cells_V": {"mean": -0.487, "standard_error": 0.064, "cells": 126, "mean_from_the_stack_with_no_layer": -0.21}, "r2SCAN": {"vacuum_step_hafnia_less_silica_eV": -0.733, "slab_gap_eV": 3.309, "highest_filled_state_shares": {"O": 0.95, "Si": 0.0, "Hf": 0.04, "Nb": 0.0, "Te": 0.0}, "lowest_empty_state_shares": {"O": 0.29, "Si": 0.0, "Hf": 0.02, "Nb": 0.65, "Te": 0.03}, "threshold_shift_V": -1.089, "largest_force_left_eV_per_angstrom": 0.098, "dopants": {"Nb": {"effective_coordination_number": 4.85, "oxygen_bond_angstrom": 1.933, "share_of_its_oxygens_on_Si": 0.04, "share_of_its_oxygens_on_Hf": 0.63}, "Te": {"effective_coordination_number": 3.46, "oxygen_bond_angstrom": 1.939, "share_of_its_oxygens_on_Si": 0.29, "share_of_its_oxygens_on_Hf": 0.0}}, "Si_O_Si_bridges": 46, "oxygens_on_one_Si": 4, "O_O_bonds": 0}, "structure_from_the_learned_potentials": {"cell_angstrom": [10.5, 10.5, 30.0], "elements": "O O Si O O O O O O Si Si Si Si O O Si O Si O O O Si Si O O Si O O Si O O O O Si O Si Si O O Si O O O O O O O O Si O O O Si O O O O Si Si Si Si O Si Si O O O O O Si O O Hf O O Hf O Hf Hf O O O Hf Hf O O Hf O Hf O Hf O O O Hf O Hf O O O O O Hf O O O O O O O O O O O O O O O O Hf O O Hf Hf O O O Hf O O Hf Hf O O O Hf O O Hf Hf O Hf Hf Hf O Nb O Nb O O O O Nb O O O O Te O O O Te Nb O O O Nb O O O Nb", "tags": "110010010100100011101110111010101001111001101001011001010110000100111010212121212121211122222212111112212222111211112111111211222211222212212122111111111111111111111111111", "positions_angstrom": [[10.178, 2.558, 13.006], [4.37, 8.569, 9.982], [0.344, 5.976, 6.291], [9.718, 9.804, 5.48], [3.603, 3.668, 10.413], [4.152, 6.838, 7.978], [7.251, 0.693, 5.364], [8.676, 4.229, 11.475], [0.529, 8.757, 7.598], [7.01, 10.049, 11.418], [0.458, 9.596, 8.97], [3.5, 6.407, 6.551], [5.341, 5.86, 11.789], [6.832, 5.11, 6.841], [0.654, 3.058, 8.023], [5.507, 4.121, 6.71], [6.929, 10.212, 9.832], [9.445, 8.364, 11.193], [7.843, 5.496, 9.261], [6.113, 8.684, 7.984], [2.326, 1.646, 9.99], [5.054, 3.998, 9.787], [8.147, 5.62, 10.861], [4.323, 5.068, 6.094], [0.312, 8.473, 12.082], [1.512, 9.506, 11.65], [4.769, 4.729, 12.809], [5.189, 3.599, 8.218], [0.912, 2.064, 9.283], [5.562, 2.706, 5.838], [7.097, 0.405, 17.443], [8.28, 10.356, 7.567], [7.185, 1.059, 11.916], [6.818, 10.139, 8.25], [4.544, 0.043, 5.448], [1.037, 1.685, 13.195], [3.163, 2.334, 11.196], [5.639, 9.49, 12.068], [9.628, 9.14, 9.783], [5.759, 1.071, 6.001], [3.595, 9.379, 7.598], [4.501, 7.163, 12.214], [6.174, 3.243, 10.745], [9.48, 6.137, 7.221], [2.267, 2.56, 12.524], [8.721, 3.647, 7.571], [3.735, 7.748, 5.589], [1.645, 9.316, 10.043], [0.486, 8.895, 5.964], [0.634, 4.821, 12.08], [9.246, 6.795, 10.99], [1.92, 6.02, 6.769], [4.563, 8.34, 8.402], [0.016, 2.724, 10.444], [1.916, 9.595, 5.52], [5.149, 5.561, 10.195], [0.292, 7.362, 5.395], [4.363, 8.637, 11.584], [6.029, 2.189, 11.99], [8.717, 0.44, 6.096], [3.476, 9.358, 5.97], [0.119, 4.393, 5.812], [10.071, 3.192, 6.807], [10.134, 3.602, 11.76], [9.642, 1.796, 6.094], [0.574, 0.648, 8.594], [2.988, 9.21, 12.217], [0.96, 0.4, 12.197], [4.52, 1.578, 11.714], [8.234, 5.179, 7.708], [8.199, 9.084, 11.917], [5.866, 0.78, 7.597], [6.648, 5.882, 23.109], [4.816, 2.856, 18.911], [4.9, 6.996, 22.818], [6.505, 6.871, 19.184], [6.647, 4.509, 24.581], [4.901, 4.208, 20.514], [1.401, 3.219, 24.209], [6.826, 8.412, 20.484], [3.15, 4.51, 24.58], [6.529, 0.359, 20.918], [8.4, 8.469, 24.205], [1.436, 0.655, 16.565], [1.402, 9.724, 22.623], [1.482, 0.314, 18.913], [8.255, 4.388, 20.474], [6.941, 6.098, 11.85], [3.148, 5.882, 23.107], [3.149, 9.759, 24.581], [10.149, 0.636, 23.105], [10.149, 4.512, 24.582], [3.15, 2.069, 24.636], [6.65, 7.319, 24.634], [1.459, 9.48, 20.481], [1.401, 4.473, 22.626], [10.284, 6.897, 19.334], [7.424, 3.788, 18.437], [4.876, 8.092, 18.938], [8.304, 8.446, 15.733], [1.567, 7.595, 14.853], [8.398, 4.474, 22.626], [8.4, 3.218, 24.209], [1.442, 8.157, 18.791], [10.15, 2.07, 24.633], [3.148, 7.318, 24.632], [4.9, 1.747, 22.819], [10.15, 7.322, 24.633], [1.458, 2.828, 19.073], [1.246, 1.275, 14.712], [10.226, 5.645, 21.02], [8.398, 9.723, 22.621], [3.886, 2.601, 14.831], [10.317, 0.388, 20.963], [4.786, 0.391, 19.036], [3.108, 0.387, 20.912], [8.399, 6.998, 22.818], [3.192, 5.587, 20.939], [6.54, 5.662, 20.948], [6.483, 1.612, 19.154], [3.13, 8.318, 20.717], [6.664, 3.076, 20.721], [10.34, 1.594, 19.292], [6.649, 0.633, 23.109], [2.938, 1.727, 17.364], [3.174, 3.07, 20.741], [10.149, 9.762, 24.575], [1.4, 8.469, 24.205], [4.899, 9.72, 22.624], [1.401, 1.75, 22.818], [8.418, 9.709, 20.463], [1.386, 4.26, 20.529], [4.9, 4.471, 22.624], [6.65, 2.069, 24.635], [6.65, 9.76, 24.58], [4.9, 8.466, 24.208], [2.755, 9.615, 16.442], [8.399, 1.75, 22.818], [3.149, 0.633, 23.11], [3.205, 6.845, 19.21], [1.399, 6.999, 22.817], [4.891, 9.475, 20.472], [10.148, 5.884, 23.11], [4.9, 3.218, 24.207], [8.448, 6.09, 19.312], [6.742, 4.529, 16.81], [2.963, 6.827, 17.188], [8.866, 6.676, 15.873], [8.745, 9.052, 18.477], [10.126, 8.407, 20.655], [9.92, 3.25, 20.394], [5.059, 4.946, 15.9], [1.744, 8.098, 16.614], [6.488, 2.677, 16.242], [9.897, 6.292, 14.259], [8.408, 1.056, 19.513], [0.18, 9.459, 16.529], [6.355, 1.251, 15.053], [10.183, 6.733, 17.121], [4.937, 5.546, 18.948], [6.27, 2.602, 13.57], [1.152, 6.251, 13.41], [3.206, 1.72, 19.21], [7.112, 6.455, 17.194], [1.395, 5.64, 19.105], [8.129, 0.629, 15.061], [3.949, 4.288, 14.529], [2.135, 4.966, 14.487], [9.96, 1.184, 17.303], [8.117, 4.832, 15.612], [8.712, 10.098, 16.843]]}, "structure_after_r2SCAN": {"cell_angstrom": [10.5, 10.5, 30.0], "elements": "O O Si O O O O O O Si Si Si Si O O Si O Si O O O Si Si O O Si O O Si O O O O Si O Si Si O O Si O O O O O O O O Si O O O Si O O O O Si Si Si Si O Si Si O O O O O Si O O Hf O O Hf O Hf Hf O O O Hf Hf O O Hf O Hf O Hf O O O Hf O Hf O O O O O Hf O O O O O O O O O O O O O O O O Hf O O Hf Hf O O O Hf O O Hf Hf O O O Hf O O Hf Hf O Hf Hf Hf O Nb O Nb O O O O Nb O O O O Te O O O Te Nb O O O Nb O O O Nb", "tags": "110010010100100011101110111010101001111001101001011001010110000100111010212121212121211122222212111112212222111211112111111211222211222212212122111111111111111111111111111", "positions_angstrom": [[10.252, 2.645, 12.967], [4.38, 8.575, 9.979], [0.344, 5.976, 6.291], [9.718, 9.804, 5.48], [3.658, 3.725, 10.369], [4.152, 6.838, 7.978], [7.251, 0.693, 5.364], [8.745, 4.274, 11.426], [0.529, 8.757, 7.598], [7.023, 10.077, 11.413], [0.458, 9.596, 8.97], [3.5, 6.407, 6.551], [5.404, 5.915, 11.745], [6.832, 5.11, 6.841], [0.654, 3.058, 8.023], [5.507, 4.121, 6.71], [6.932, 10.218, 9.825], [9.46, 8.401, 11.198], [7.857, 5.528, 9.247], [6.113, 8.684, 7.984], [2.41, 1.672, 9.902], [5.117, 4.043, 9.772], [8.202, 5.662, 10.835], [4.323, 5.068, 6.094], [0.321, 8.538, 12.09], [1.532, 9.543, 11.626], [4.847, 4.757, 12.73], [5.189, 3.599, 8.218], [0.955, 2.06, 9.263], [5.562, 2.706, 5.838], [7.395, 0.617, 17.217], [8.28, 10.356, 7.567], [7.247, 1.084, 11.884], [6.818, 10.139, 8.25], [4.544, 0.043, 5.448], [1.11, 1.767, 13.082], [3.246, 2.367, 11.113], [5.644, 9.547, 12.061], [9.628, 9.176, 9.787], [5.759, 1.071, 6.001], [3.595, 9.379, 7.598], [4.56, 7.202, 12.208], [6.253, 3.291, 10.704], [9.48, 6.137, 7.221], [2.326, 2.628, 12.402], [8.721, 3.647, 7.571], [3.735, 7.748, 5.589], [1.657, 9.305, 10.024], [0.486, 8.895, 5.964], [0.727, 4.878, 11.94], [9.302, 6.834, 10.952], [1.92, 6.02, 6.769], [4.563, 8.34, 8.402], [0.071, 2.716, 10.429], [1.916, 9.595, 5.52], [5.206, 5.614, 10.157], [0.292, 7.362, 5.395], [4.385, 8.674, 11.581], [6.116, 2.244, 11.96], [8.717, 0.44, 6.096], [3.476, 9.358, 5.97], [0.119, 4.393, 5.812], [10.071, 3.192, 6.807], [10.206, 3.657, 11.704], [9.642, 1.796, 6.094], [0.574, 0.648, 8.594], [3.002, 9.236, 12.198], [0.997, 0.465, 12.111], [4.604, 1.637, 11.661], [8.234, 5.179, 7.708], [8.191, 9.085, 11.911], [5.866, 0.78, 7.597], [6.953, 6.281, 22.826], [5.122, 3.233, 18.652], [5.205, 7.395, 22.535], [6.825, 7.258, 18.922], [6.952, 4.908, 24.298], [5.218, 4.584, 20.248], [1.706, 3.618, 23.926], [7.123, 8.797, 20.227], [3.455, 4.908, 24.297], [6.834, 0.746, 20.629], [8.705, 8.868, 23.922], [1.787, 0.882, 16.412], [1.707, 10.123, 22.339], [1.771, 0.658, 18.649], [8.554, 4.756, 20.204], [7.0, 6.147, 11.818], [3.453, 6.281, 22.824], [3.454, 10.158, 24.298], [10.454, 1.035, 22.822], [10.454, 4.911, 24.299], [3.455, 2.468, 24.353], [6.955, 7.717, 24.351], [1.758, 9.836, 20.217], [1.706, 4.872, 22.342], [10.57, 7.273, 19.055], [7.756, 4.082, 18.198], [5.182, 8.457, 18.672], [8.646, 8.677, 15.487], [1.763, 7.71, 14.608], [8.703, 4.873, 22.343], [8.705, 3.617, 23.926], [1.754, 8.496, 18.514], [10.455, 2.469, 24.35], [3.454, 7.717, 24.348], [5.205, 2.146, 22.536], [10.455, 7.72, 24.35], [1.766, 3.182, 18.819], [1.425, 1.406, 14.579], [10.521, 6.031, 20.737], [8.703, 10.122, 22.338], [4.029, 2.684, 14.689], [10.627, 0.776, 20.68], [5.097, 0.768, 18.752], [3.407, 0.783, 20.625], [8.704, 7.397, 22.534], [3.513, 5.978, 20.649], [6.845, 6.054, 20.67], [6.804, 1.982, 18.836], [3.439, 8.712, 20.443], [6.967, 3.453, 20.459], [10.633, 1.964, 19.018], [6.954, 1.032, 22.825], [3.245, 2.062, 17.125], [3.477, 3.461, 20.477], [10.454, 10.161, 24.292], [1.706, 8.868, 23.922], [5.204, 10.119, 22.341], [1.706, 2.149, 22.535], [8.72, 10.077, 20.19], [1.676, 4.637, 20.249], [5.205, 4.87, 22.34], [6.955, 2.467, 24.352], [6.955, 10.158, 24.297], [5.205, 8.865, 23.924], [3.048, 9.835, 16.135], [8.704, 2.148, 22.534], [3.454, 1.032, 22.826], [3.515, 7.217, 18.947], [1.704, 7.397, 22.533], [5.212, 9.86, 20.192], [10.454, 6.283, 22.826], [5.205, 3.616, 23.924], [8.744, 6.438, 19.026], [6.918, 4.813, 16.636], [3.265, 7.102, 16.924], [9.09, 6.889, 15.654], [9.043, 9.306, 18.236], [10.436, 8.781, 20.395], [10.219, 3.631, 20.099], [5.2, 5.081, 15.751], [2.021, 8.32, 16.324], [6.687, 2.873, 16.195], [10.093, 6.386, 14.054], [8.714, 1.402, 19.226], [0.474, 9.693, 16.331], [6.586, 1.409, 15.052], [10.455, 6.988, 16.853], [5.289, 5.898, 18.651], [6.42, 2.696, 13.51], [1.323, 6.299, 13.217], [3.52, 2.103, 18.973], [7.369, 6.743, 16.929], [1.691, 6.007, 18.837], [8.391, 0.876, 14.89], [4.045, 4.377, 14.446], [2.212, 5.026, 14.359], [10.27, 1.454, 17.049], [8.244, 5.057, 15.39], [9.067, 10.362, 16.576]]}, "run_times": ["melt and quench of 2 cells with the learned potential PET-MAD, 64 runs (171 atoms): 3,088 to 7,959 s each on 4 vCPUs (AMD EPYC, Intel Xeon).", "r²SCAN relaxation, 128 runs (171 atoms): 127 to 1,144 s each on 16 vCPUs (AMD EPYC, Intel Xeon).", "HSE06 single point, 4 runs (171 atoms): 452 to 833 s each on 16 vCPUs (AMD EPYC, Intel Xeon)."]}